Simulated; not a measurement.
{"material": "amorphous Ta₇₇N₂₃", "nominal_atomic_percent": {"N": 23.0, "Ta": 77.0}, "how_its_cells_were_made": "The learned potential PET-MAD-S 1.6 cooled 6 melts of about 100 atoms (starting temperature 4400 to 4500 K) at 96 to 300 K/ps, with its pressure corrected to DFT's, to 45% of their starting temperature, and then to 300 K in a few ps. VASP, in r²SCAN at one k-point, without spin, then relaxed each glass's atoms and volume at 0 K. Springs keep nitrogen atoms from pairing while a cell is hot, so a real melt might lose that nitrogen as gas. So fast a quench leaves more disorder than a real glass has, and the composition may really crystallise or unmix.", "remarks": ["Some of these results are doubtful; see the notes after them."], "cells": 5, "density": {"method": "The volume that VASP's r²SCAN gave after the learned potential's quench.", "known_error": "Against 31 measured amorphous metals it was 3% high on average, and its root-mean-square error in a change was 9%.", "g_per_cm3": 15.2}, "resistivity": {"method": "Calculated by the Kubo–Greenwood formula, in r²SCAN without spin, by our plane-wave PAW DFT code, at 500 eV on a shifted 3×3×3 mesh. The formula's delta function is broadened to a half-width of 0.1 eV at 1/e of its height. The cells' conductivities are averaged over the axes and then over the cells. The structure is VASP's relaxed one, with no thermal motion, so the temperature enters only by the Fermi function. Spin–orbit coupling, localisation beyond the cell, and a real sample's impurities, voids and surfaces are left out.", "known_error": "It narrowly missed our bar on 93 measured amorphous metals with under 40% of Mn, Fe and Co. It was about 10% low on average, and the root-mean-square error of the logarithm was 26% (32% among films), against 53% for one constant. By a split made afterwards, the 71 that are based on transition metals give 21% against 28%, with 83% of clearly different pairs in the right order, where our bar is 85%. All ten that measure over 300 µΩ cm came out at 0.4 to 0.7 of that. Only one of the 93 held nitrogen, and none was a boride or phosphide of an early transition metal.", "numerical_tests": "In tests on other cells, a 4×4×4 mesh moved seven resistivities by −2 to +7%. In PBEsol, 200 atoms moved three glasses' by about 1%, and raised a better conductor's by 19%. Our own sum on VASP's matrix elements agreed within 3% in three cells, in r²SCAN and PBEsol.", "cautions": ["Some of these results are doubtful; see the notes after them."], "at_300_k_microohm_cm": 190.0, "its_standard_error_over_the_cells": 4.0, "by_cell_microohm_cm": {"1": 189.0, "2": 194.0, "3": 186.0, "4": 180.0, "5": 202.0}, "at_other_broadenings_microohm_cm": {"0.05 eV": 202.0, "0.2 eV": 188.0, "0.4 eV": 183.0}, "notes_on_the_results": {"cautions": ["In cells 1, 2 and 4, Bragg reflections are stronger than in most of our glasses, and such partial order can lower the resistivity.", "In cell 4, the program found no broadening at which the conductivity is level at 300 K.", "Among the checked alloys that were calculated at 100 to 200 µΩ cm, one constant did as well as this method (22%), so a small difference from another such alloy may not be real."]}}, "thermal_conductivity": {"method": "The electrons' part is from the same Kubo–Greenwood sums, in r²SCAN without spin, by our plane-wave PAW DFT code. The vibrations' part is by the harmonic theory of Allen and Feldman, in r²SCAN without spin, by our plane-wave PAW DFT code. That relaxed the atoms of cells 1 and 2 again, and found the force constants by perturbation theory, at 500 eV and Γ with the levels smeared by 0.2 eV. They were interpolated to 4×4×4 wavevectors, and the theory's delta function was given a standard deviation of 0.5 meV. The structure is frozen at every temperature. Anharmonicity and the long free paths of sound waves are left out.", "known_error": "It failed our check on 17 totals from laboratories, with a root-mean-square error of the logarithm of 44%, against 42% for a guess from one resistivity for all. Without one paper's three Fe–Sn films, whose values are indirect, those are 27 and 39%. By a split made afterwards, the seven non-magnetic ones, all bulk glasses of Zr or Pd, give 9 and 15%, but are too few to judge by. The electrons' part has the resistivity's error. In five non-magnetic glasses the vibrations' part was 0.4 to 0.8 of what the measured total leaves after the Wiedemann–Franz law. Only room temperature was compared.", "total_at_300_k_w_per_m_k": 4.34, "electrons_part_at_300_k_w_per_m_k": 3.83, "their_lorenz_number_v2_per_k2": 2.42e-08, "vibrations_part_at_300_k_w_per_m_k": 0.5, "total_by_temperature_w_per_m_k": {"100 K": 1.7, "150 K": 2.39, "200 K": 3.04, "250 K": 3.69, "300 K": 4.34, "400 K": 5.62, "500 K": 6.9, "600 K": 8.19}}, "thermopower": {"method": "The same Kubo–Greenwood sums, in r²SCAN without spin, by our plane-wave PAW DFT code.", "known_error": "It isn't converged in the mesh or the broadening, and halving or doubling that flipped its sign in about a third of 270 alloys. In three papers' nine glasses, eight of them based on Ca or Ga, its sign was right, and its root-mean-square error was 4 µV/K, against 6 for guessing zero. It didn't follow their changes with composition.", "at_300_k_microvolt_per_k": 3.6, "its_standard_error_over_the_cells": 1.0, "at_other_broadenings_microvolt_per_k": {"0.05 eV": 10.6, "0.2 eV": 0.9}}, "density_of_states": {"method": "Our sums over the same levels, in r²SCAN without spin, by our plane-wave PAW DFT code, each broadened by exp(−x²/s²) with s = 0.15 eV, and counting both spins.", "known_error": "It wasn't checked against measurements. A measured Sommerfeld coefficient is larger than the bare one, by the electrons' coupling to vibrations and spins.", "at_the_fermi_level_per_ev_and_atom": 0.54, "bare_sommerfeld_coefficient_mj_per_k2_and_mole_of_atoms": 1.3, "by_depth_below_the_fermi_level_per_ev_and_atom": {"0.5 eV": 0.68, "1 eV": 0.78, "1.5 eV": 0.87, "2 eV": 0.88, "2.5 eV": 0.81, "3 eV": 0.73, "3.5 eV": 0.56, "4 eV": 0.35, "4.5 eV": 0.25, "5 eV": 0.26, "5.5 eV": 0.39, "6 eV": 0.54, "6.5 eV": 0.55, "7 eV": 0.51, "7.5 eV": 0.45, "8 eV": 0.19}}, "thermodynamics": {"method": "Our harmonic sums over the modes of cells 1 and 2, in r²SCAN without spin, by our plane-wave PAW DFT code, at constant volume and with no part for electrons or spins.", "known_error": "They weren't checked against measurements. They leave out anharmonicity, expansion, the glass transition and the configurational entropy.", "heat_capacity_j_per_g_k": {"100 K": 0.102, "150 K": 0.125, "200 K": 0.138, "250 K": 0.148, "300 K": 0.154, "400 K": 0.162, "500 K": 0.166, "600 K": 0.169}, "vibrational_entropy_at_300_k_j_per_k_and_mole_of_atoms": 32.0, "zero_point_energy_mev_per_atom": 41.4}, "notes_on_the_results": {"remarks": ["2 of the 6 melts showed Bragg peaks at first, and ended amorphous only when cooled again, faster.", "1 of the 6 melts ended with crystallites or stacked layers, and is left out."]}, "run_times": ["r²SCAN ground state and Kubo–Greenwood sums in our DFT code, 5 runs (100 atoms): 234 to 278 s each on 16 vCPUs (AMD EPYC).", "r²SCAN relaxation, perturbation theory and Allen–Feldman sums in our DFT code, 2 runs (100 atoms): 691 to 699 s each on 16 vCPUs (AMD EPYC)."]}